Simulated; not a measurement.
{"case": "Al in place of Ge or Si at the interface of CoSi₂(001) on Si₀.₅Ge₀.₅(001)", "method": "The results below are calculated by density functional theory, and not measured. Each follows the name of its functional. The learned potential PET-MAD relaxed 292 starting structures. From its lowest and displacements of the best, r²SCAN in our DFT code (PAW, 500 eV, Gaussian smearing of 0.1 eV) relaxed 22 to 0.02 eV/Å on a shifted 3×3 k-mesh, and gave the listed sites' values on 5×5. The slab has a dipole correction. Its two ends are held, at the distance that PET-MAD's relaxation or else the clean cell gave, unless r²SCAN's stress across it was over 0.3 GPa and so reset that. HSE06, also in our DFT code, ran on the whole cell at r²SCAN's structures. Its value is its difference from r²SCAN on 3×3, added to r²SCAN's. Taking that on 2×2 instead moves the energies and shifts that are given by up to 0.08 eV. For 5 of HSE06's sites our DFT code warned that a state with a gap or unpaired electrons might lie lower, which wasn't pursued. Band edges are the bulk crystal's in the same functional, placed in the cell by the potential at its atoms. For the lower density, only each region's lowest site, and any undistorted rival of a distorted one, were relaxed again by r²SCAN in a wider cell, with spin where they had it and values on 3×3. The meshes leave a change of under about 0.03 eV between the densities unresolved. A site has spin only where a moment is given. Nothing has spin–orbit coupling.", "check_against_measurements": "This method failed its check against measurements: r²SCAN missed 14 segregation and partition energies at silicides and germanides by 0.46 eV (root mean square), against 0.28 eV for guessing zero, though nearly all of those rest on one study each and about half weren't at equilibrium. Its shifts at the lowest site missed 22 measured changes in the effective barrier, mostly at unknown densities of dopant, by 0.26 eV, against 0.29 eV for guessing no change, and had the right sign for only 11 of the 15 that were 0.1 eV or more. No measurement tested the segregation energy from the semiconductor's interior, which site is lowest, the barriers themselves, or any value in HSE06 or at the lower density.", "numerical_checks": "In 24 cases at contacts, r²SCAN single points in VASP came within 0.08 eV of our DFT code's for one segregation energy each and any shift, and a finer k-mesh moved those by up to 0.04 eV. A longer search found no lower site for that energy but for a form of Se in Si that only a dense sheet can take. A slab thinner by a fifth moved four dopants' energies at one contact by up to 0.07 eV from the semiconductor's interior and 0.13 eV from the metal's.", "limits": "This is one ordered interface at 0 K, with one dopant atom in each cell. It has no steps, dislocations, vacancies, clusters or second phases, which can dominate a real sample, and nothing tests whether so much of the dopant would dissolve.", "interface": "Calculated figures here are r²SCAN's, unless another method is named. CoSi₂ (fluorite type, space group Fm-3m, with a = 5.32 Å before straining) is laid with its (001) face on Si₀.₅Ge₀.₅(001), and its [1 0 0] direction along the semiconductor's [1 0 0]. The semiconductor has r²SCAN's own lattice, and the contact is strained to fit it, by +4.4% both along that direction and across it. That leaves it under a mean tension of 6.9 GPa, which a relaxed film lacks. That stress lowers a dopant's energy inside the contact by about 0.21 eV for each 5 Å³ that it adds, and does the opposite for one that shrinks the crystal. The SiGe is an ordered stand-in for the random alloy, in which every atom has two Si and two Ge neighbours. The Si₀.₅Ge₀.₅ ends in a plane of 2 Si and 2 Ge. The next plane has 2 Si, and the one over it 8 Si. At the interface, 2 Si lie off the contact's own sites, and are counted with it. The bonds from the semiconductor to the contact, up to 1.2 times the sum of the covalent radii, are 4 Si–Si of 2.29 to 2.39 Å and 4 Ge–Si of 2.34 to 2.42 Å. The slab has 29 Å of the semiconductor under 14 Å of the contact. The contact's far face is held on the strained crystal's sites, and is bare. Hydrogen closes every bond of the semiconductor's far face. The learned potential PET-MAD searched over where each crystal ends and how the two lie, with single atoms of Co and Si added or removed, and r²SCAN relaxed 10 of its lowest structures. The lowest of those was taken. Short anneals with that potential then found no lower arrangement of the same atoms. The search may have missed a lower structure, and kept only abrupt ones, so any mixing or further reaction of the two crystals is left out. The structure wasn't compared with a measured one.", "definitions": "The segregation energy is that of the cell with Al on the lowest site found at the interface, less that with it on the lowest found in one side's interior, both in place of Ge or Si. It is negative where the dopant prefers the interface, which reaches from about 3.9 Å under the boundary to 3.8 Å over it. The boundary is the height at which Si₀.₅Ge₀.₅, below, meets CoSi₂. The energies in sites count from that lowest site at the interface. Every cell is neutral and has one dopant, so in an interior too the dopants form a sheet. Its carriers can pass to the other side, 1 to 2 nm away, so that reference isn't a bulk crystal's at a set Fermi level. The shift is the doped cell's barrier for electrons less the clean cell's, from the electrostatic potential at the deep atoms of each side, so that it includes any band bending in the first 1 to 2 nm. The barrier for holes changes by as much the other way. A barrier lies between the Fermi level and a band edge of bulk Si₀.₅Ge₀.₅, and is negative where the Fermi level is in that band. Al was also tried in place of Co or as an interstitial, with DFT only where the potential put that near the lowest. Sites that replace different atoms are compared at the chemical potentials that the crystals Si, Ge and CoSi₂ set.", "warnings": ["In r²SCAN the fit leaves CoSi₂ under a mean tension of 6.9 GPa, which can move a misfitting dopant's energy there by tenths of an eV from a relaxed film's.", "Some of these results are doubtful; see the notes after them."], "dopant_density_in_1e14_per_cm2": 1.62, "segregation_energy_eV": {"from the interior of Si₀.₅Ge₀.₅": {"r2SCAN": -0.99, "HSE06": -1.05}, "from the interior of CoSi₂": {"r2SCAN": -0.39, "HSE06": -0.35}}, "electron_barrier_shift_eV": {"r2SCAN": 0.13, "HSE06": 0.18}, "lowest_site_at_the_interface": {"relaxed_in": "r2SCAN", "place": "the second atomic layer of CoSi₂", "sort": "in place of Si", "height_over_the_boundary_A": 1.9, "neighbours": "2 Co at 2.46 Å, 1 Ge at 2.47 Å and 4 Si at 2.56 to 2.75 Å", "replaces_atom": 85}, "partition_energy_eV": {"inside CoSi₂ less inside Si₀.₅Ge₀.₅": {"r2SCAN": -0.6, "HSE06": -0.71}}, "barriers_eV": {"r2SCAN": {"clean": {"for electrons": 0.4, "for holes": 0.2}, "doped": {"for electrons": 0.53, "for holes": 0.07}}, "HSE06": {"clean": {"for electrons": 0.59, "for holes": 0.34}, "doped": {"for electrons": 0.77, "for holes": 0.16}}}, "at_a_lower_density_in_r2SCAN": {"dopant_density_in_1e14_per_cm2": 0.81, "segregation_energy_eV": {"from the interior of Si₀.₅Ge₀.₅": -0.88, "from the interior of CoSi₂": -0.43}, "electron_barrier_shift_eV": 0.08, "neighbours_at_the_interface": "2 Co at 2.47 Å, 1 Ge at 2.47 Å and 4 Si at 2.57 to 2.74 Å"}, "sites": [{"relaxed_in": "r2SCAN", "place": "the interior of Si₀.₅Ge₀.₅", "sort": "in place of Ge", "height_over_the_boundary_A": -15.7, "neighbours": "2 Si at 2.42 Å and 2 Ge at 2.44 Å", "replaces_atom": 46, "counts_as_the_interface": false, "energy_eV": {"r2SCAN": 1.03}, "raises_the_upper_ends_levels_against_the_lowers_by_eV": {"r2SCAN": -0.36}}, {"relaxed_in": "r2SCAN", "place": "the interior of Si₀.₅Ge₀.₅", "sort": "in place of Si", "height_over_the_boundary_A": -15.7, "neighbours": "2 Si at 2.42 to 2.43 Å and 2 Ge at 2.43 Å", "replaces_atom": 44, "counts_as_the_interface": false, "energy_eV": {"r2SCAN": 0.99, "HSE06": 1.05}, "raises_the_upper_ends_levels_against_the_lowers_by_eV": {"r2SCAN": -0.34}}, {"relaxed_in": "r2SCAN", "place": "the seventh atomic layer of Si₀.₅Ge₀.₅", "sort": "in place of Si", "height_over_the_boundary_A": -8.8, "neighbours": "2 Si at 2.42 to 2.43 Å and 2 Ge at 2.43 to 2.44 Å", "replaces_atom": 55, "counts_as_the_interface": false, "energy_eV": {"r2SCAN": 0.95}, "raises_the_upper_ends_levels_against_the_lowers_by_eV": {"r2SCAN": -0.28}}, {"relaxed_in": "r2SCAN", "place": "the third atomic layer of Si₀.₅Ge₀.₅", "sort": "in place of Si", "height_over_the_boundary_A": -3.2, "neighbours": "2 Si at 2.40 to 2.43 Å and 2 Ge at 2.44 to 2.45 Å", "replaces_atom": 79, "counts_as_the_interface": true, "energy_eV": {"r2SCAN": 0.84, "HSE06": 0.87}, "electron_barrier_shift_eV": {"r2SCAN": 0.28, "HSE06": 0.41}}, {"relaxed_in": "r2SCAN", "place": "the first atomic layer of Si₀.₅Ge₀.₅", "sort": "in place of Si", "height_over_the_boundary_A": -0.5, "neighbours": "3 Si at 2.41 to 2.50 Å and 1 Ge at 2.43 Å", "replaces_atom": 83, "counts_as_the_interface": true, "energy_eV": {"r2SCAN": 0.76}, "electron_barrier_shift_eV": {"r2SCAN": 0.19}}, {"relaxed_in": "r2SCAN", "place": "the second atomic layer of CoSi₂", "sort": "in place of Si", "height_over_the_boundary_A": 1.8, "neighbours": "5 Si at 2.45 to 2.74 Å and 2 Co at 2.48 Å", "replaces_atom": 93, "counts_as_the_interface": true, "energy_eV": {"r2SCAN": 0.06, "HSE06": 0.06}, "electron_barrier_shift_eV": {"r2SCAN": 0.11, "HSE06": 0.16}}, {"relaxed_in": "r2SCAN", "place": "the second atomic layer of CoSi₂", "sort": "in place of Si", "height_over_the_boundary_A": 1.9, "neighbours": "2 Co at 2.46 Å, 1 Ge at 2.47 Å and 4 Si at 2.56 to 2.75 Å", "replaces_atom": 85, "counts_as_the_interface": true, "energy_eV": {"r2SCAN": 0.0, "HSE06": 0.0}, "electron_barrier_shift_eV": {"r2SCAN": 0.13, "HSE06": 0.18}}, {"relaxed_in": "r2SCAN", "place": "the second atomic layer of CoSi₂", "sort": "in place of Si", "height_over_the_boundary_A": 1.9, "neighbours": "2 Co at 2.35 Å and 4 Si at 2.43 to 2.61 Å", "replaces_atom": 86, "counts_as_the_interface": true, "energy_eV": {"r2SCAN": 0.42}, "electron_barrier_shift_eV": {"r2SCAN": 0.1}}, {"relaxed_in": "r2SCAN", "place": "the second atomic layer of CoSi₂", "sort": "in place of Si", "height_over_the_boundary_A": 1.9, "neighbours": "2 Co at 2.35 Å and 4 Si at 2.43 to 2.61 Å", "replaces_atom": 94, "counts_as_the_interface": true, "energy_eV": {"r2SCAN": 0.44}, "electron_barrier_shift_eV": {"r2SCAN": 0.09}}, {"relaxed_in": "r2SCAN", "place": "the interior of CoSi₂", "sort": "in place of Si", "height_over_the_boundary_A": 9.5, "neighbours": "4 Co at 2.40 to 2.42 Å and 2 Si at 2.59 Å", "replaces_atom": 136, "counts_as_the_interface": false, "energy_eV": {"r2SCAN": 0.39, "HSE06": 0.35}}], "change_in_an_electrons_potential_energy": {"about": "In r²SCAN, with the dopant on that lowest site: the median over the other atoms in slices of 4 Å, against the deep atoms of Si₀.₅Ge₀.₅.", "height_over_the_boundary_A": [-29, -25, -22, -19, -14, -10, -6, -2, 2, 6, 10, 13], "eV": [0.0, 0.0, 0.0, 0.0, 0.0, 0.0, 0.0, -0.01, -0.04, -0.11, -0.13, -0.13]}, "structures": {"about": "Cartesian positions in Å, both relaxed in r²SCAN. The doped one has the lowest site at the interface, and began from PET-MAD's relaxed structure. Atoms count from 1.", "cell": [[5.5488, 5.5488, 0.0], [-5.5488, 5.5488, 0.0], [0.0, 0.0, 58.5218]], "boundary_z": 37.38, "held_atoms": [1, 2, 3, 5, 17, 18, 19, 21, 33, 34, 35, 36, 37, 38, 39, 40, 140, 141, 142, 148, 149, 150, 156, 157, 158, 164, 165, 166], "clean": ["Si -1.168 4.295 7.867", "Ge 1.553 7.168 7.828", "Si -0.082 8.240 9.183", "Si -1.411 6.861 10.554", "Ge -2.792 5.506 9.125", "Ge 1.311 9.671 10.528", "Si 5.502 5.513 11.938", "Si -1.378 9.678 13.321", "Ge -2.764 8.304 11.919", "Ge 1.336 1.368 13.312", "Si -0.050 2.745 14.710", "Si 4.167 6.909 16.096", "Ge 2.784 5.526 14.701", "Ge 1.335 4.140 16.093", "Si -0.050 5.525 17.485", "Ge 2.783 8.302 17.483", "Si -1.167 9.845 7.867", "Ge 1.554 1.619 7.828", "Si -0.081 2.692 9.183", "Si 4.139 6.861 10.554", "Ge 2.757 5.506 9.125", "Ge 1.312 4.122 10.528", "Si -0.046 5.514 11.938", "Si -1.378 4.130 13.321", "Ge 2.785 8.304 11.919", "Ge 1.336 6.917 13.312", "Si -0.050 8.294 14.710", "Si -1.382 6.909 16.096", "Ge -2.765 5.526 14.701", "Ge 1.335 9.689 16.093", "Si 5.499 5.525 17.485", "Ge -2.765 8.302 17.483", "H -0.083 5.286 7.658", "H -1.570 3.881 6.498", "H 1.099 6.715 6.441", "H 2.569 8.284 7.572", "H -1.569 9.432 6.498", "H -0.082 10.836 7.658", "H 2.572 2.734 7.573", "H 1.099 1.168 6.441", "Si -1.381 4.140 18.874", "Ge 1.334 6.916 18.873", "Si -0.050 8.304 20.263", "Si -1.382 6.918 21.651", "Ge -2.766 5.530 20.262", "Ge 1.334 9.693 21.653", "Si 5.498 5.534 23.042", "Si -1.382 9.697 24.431", "Ge -2.765 8.307 23.041", "Ge 1.333 1.373 24.431", "Si -0.049 2.764 25.820", "Si 4.166 6.925 27.204", "Ge 2.780 5.534 25.820", "Ge 1.334 4.151 27.216", "Si -0.056 5.545 28.598", "Ge -2.761 2.760 28.600", "Si -1.381 9.689 18.874", "Ge 1.334 1.367 18.873", "Si -0.050 2.755 20.263", "Si 4.167 6.918 21.652", "Ge 2.783 5.530 20.262", "Ge 1.334 4.145 21.653", "Si -0.051 5.534 23.042", "Si -1.382 4.148 24.431", "Ge 2.784 8.307 23.041", "Ge 1.333 6.922 24.431", "Si -0.049 8.313 25.820", "Si -1.383 6.925 27.204", "Ge -2.768 5.534 25.820", "Ge 1.334 9.699 27.216", "Si 5.493 5.545 28.598", "Ge -2.761 8.309 28.600", "Si -1.382 4.156 29.988", "Ge 1.332 6.929 29.989", "Si -0.039 8.332 31.377", "Si -1.385 6.933 32.724", "Ge -2.782 5.529 31.378", "Ge 1.334 9.704 32.811", "Si 5.463 5.586 34.149", "Si 4.172 4.173 35.545", "Ge -2.724 8.289 34.161", "Ge 1.326 1.393 35.547", "Si 0.040 2.882 36.912", "Ge 2.626 5.392 36.900", "Si -3.279 5.077 39.275", "Si 5.376 5.679 39.401", "Co 1.346 6.929 40.480", "Si 2.763 8.290 41.833", "Si -0.056 8.303 41.805", "Co 1.348 4.157 43.040", "Si 2.729 5.538 44.360", "Si -0.033 5.538 44.366", "Si 0.428 8.790 39.238", "Si -2.690 8.188 39.405", "Co -1.428 4.158 40.479", "Si -0.069 5.572 41.832", "Si -2.796 5.562 41.812", "Co 4.122 6.932 43.100", "Si -0.033 2.777 44.358", "Si 2.729 8.325 44.367", "Si -1.434 6.941 37.823", "Si -1.382 9.705 29.988", "Ge 1.332 1.381 29.989", "Si -0.039 2.783 31.377", "Si -1.385 1.384 32.724", "Ge 2.767 5.529 31.377", "Ge 1.334 4.155 32.811", "Si -0.085 5.586 34.149", "Si -1.376 4.173 35.545", "Ge -2.724 2.740 34.161", "Ge 1.327 6.942 35.547", "Si 0.040 8.430 36.912", "Ge -2.923 5.392 36.900", "Si 2.270 5.076 39.275", "Si -0.173 5.679 39.401", "Co 1.346 1.380 40.480", "Si -2.786 8.290 41.833", "Si -0.056 2.754 41.805", "Co 1.348 9.706 43.040", "Si -2.820 5.538 44.360", "Si 5.515 5.538 44.366", "Si 0.428 3.241 39.238", "Si 2.859 8.188 39.405", "Co 4.121 4.158 40.479", "Si 5.480 5.572 41.832", "Si 2.753 5.562 41.812", "Co -1.427 6.932 43.100", "Si -0.033 8.325 44.358", "Si 2.729 2.776 44.367", "Si 4.115 6.941 37.823", "Co -1.427 4.157 45.639", "Co 1.348 1.383 45.639", "Co 1.348 6.932 45.639", "Co 4.122 4.157 45.639", "Si -0.037 5.542 46.917", "Si -2.815 5.543 46.927", "Co 4.122 6.932 48.193", "Si -0.040 2.770 49.479", "Si 2.735 8.318 49.486", "Co 4.122 4.157 50.751", "Si 5.509 5.544 52.022", "Si 2.734 5.544 52.022", "Si 2.732 2.773 46.917", "Si -0.038 2.771 46.927", "Co 1.347 9.706 48.196", "Si -2.814 5.545 49.479", "Si 5.508 5.545 49.486", "Co 1.347 6.932 50.751", "Si 2.735 8.318 52.022", "Si -0.041 8.318 52.022", "Si 2.732 8.321 46.917", "Si -0.038 8.320 46.927", "Co 1.347 4.157 48.196", "Si 2.735 5.545 49.479", "Si -0.041 5.545 49.486", "Co 1.347 1.383 50.751", "Si 2.735 2.769 52.022", "Si -0.041 2.770 52.022", "Si 5.511 5.542 46.917", "Si 2.733 5.543 46.927", "Co -1.427 6.932 48.193", "Si -0.040 8.319 49.479", "Si 2.735 2.769 49.486", "Co -1.427 4.157 50.751", "Si -0.040 5.544 52.022", "Si -2.815 5.544 52.022"], "doped": ["Si -1.168 4.295 7.825", "Ge 1.553 7.168 7.786", "Si -0.082 8.240 9.141", "Si -1.410 6.861 10.511", "Ge -2.792 5.506 9.083", "Ge 1.312 9.671 10.485", "Si 5.504 5.515 11.893", "Si -1.377 9.680 13.276", "Ge -2.762 8.306 11.874", "Ge 1.338 1.370 13.266", "Si -0.046 2.748 14.663", "Si 4.171 6.913 16.049", "Ge 2.787 5.529 14.655", "Ge 1.338 4.143 16.045", "Si -0.045 5.530 17.437", "Ge 2.788 8.307 17.434", "Si -1.167 9.845 7.826", "Ge 1.554 1.619 7.786", "Si -0.081 2.692 9.141", "Si 4.139 6.861 10.511", "Ge 2.757 5.507 9.083", "Ge 1.312 4.123 10.485", "Si -0.045 5.515 11.893", "Si -1.376 4.132 13.276", "Ge 2.787 8.306 11.874", "Ge 1.339 6.919 13.267", "Si -0.046 8.297 14.663", "Si -1.378 6.913 16.049", "Ge -2.762 5.529 14.655", "Ge 1.338 9.692 16.045", "Si 5.504 5.530 17.437", "Ge -2.760 8.307 17.434", "H -0.083 5.286 7.616", "H -1.570 3.881 6.457", "H 1.099 6.715 6.399", "H 2.569 8.284 7.530", "H -1.569 9.432 6.457", "H -0.082 10.836 7.617", "H 2.572 2.734 7.531", "H 1.099 1.168 6.400", "Si -1.376 4.145 18.825", "Ge 1.340 6.922 18.823", "Si -0.042 8.311 20.213", "Si -1.374 6.926 21.601", "Ge -2.759 5.537 20.212", "Ge 1.342 9.700 21.602", "Si 5.507 5.543 22.990", "Si -1.372 9.706 24.379", "Ge -2.756 8.317 22.989", "Ge 1.344 1.384 24.377", "Si -0.036 2.775 25.767", "Si 4.180 6.938 27.151", "Ge 2.793 5.546 25.769", "Ge 1.346 4.162 27.164", "Si -0.044 5.557 28.545", "Ge -2.747 2.777 28.543", "Si -1.376 9.694 18.825", "Ge 1.340 1.373 18.823", "Si -0.043 2.762 20.213", "Si 4.175 6.925 21.600", "Ge 2.790 5.537 20.211", "Ge 1.342 4.152 21.601", "Si -0.040 5.542 22.989", "Si -1.371 4.157 24.377", "Ge 2.793 8.315 22.990", "Ge 1.344 6.931 24.379", "Si -0.037 8.323 25.767", "Si -1.371 6.935 27.149", "Ge -2.755 5.547 25.763", "Ge 1.349 9.713 27.157", "Si 5.512 5.557 28.541", "Ge -2.747 8.319 28.546", "Si -1.370 4.169 29.937", "Ge 1.345 6.947 29.928", "Si -0.023 8.345 31.324", "Si -1.368 6.948 32.674", "Ge -2.768 5.541 31.330", "Ge 1.347 9.715 32.765", "Si 5.477 5.605 34.100", "Si 4.183 4.188 35.502", "Ge -2.710 8.325 34.092", "Ge 1.350 1.430 35.472", "Si 0.026 2.867 36.874", "Ge 2.627 5.393 36.864", "Al -3.187 5.173 39.211", "Si 5.395 5.668 39.382", "Co 1.328 6.914 40.460", "Si 2.754 8.277 41.814", "Si -0.060 8.299 41.775", "Co 1.349 4.160 43.061", "Si 2.725 5.535 44.363", "Si -0.043 5.542 44.367", "Si 0.411 8.779 39.188", "Si -2.710 8.161 39.387", "Co -1.390 4.125 40.520", "Si -0.067 5.567 41.828", "Si -2.802 5.558 41.787", "Co 4.105 6.916 43.103", "Si -0.045 2.766 44.357", "Si 2.718 8.320 44.361", "Si -1.497 6.871 37.763", "Si -1.362 9.715 29.926", "Ge 1.347 1.391 29.937", "Si -0.027 2.793 31.324", "Si -1.377 1.389 32.667", "Ge 2.787 5.545 31.302", "Ge 1.359 4.178 32.731", "Si -0.046 5.598 34.080", "Si -1.337 4.194 35.469", "Ge -2.703 2.751 34.110", "Ge 1.342 6.953 35.505", "Si -0.007 8.385 36.874", "Ge -2.991 5.313 36.752", "Si 2.261 5.065 39.238", "Si -0.195 5.656 39.383", "Co 1.311 1.422 40.521", "Si -2.793 8.293 41.829", "Si -0.062 2.753 41.823", "Co 1.337 9.697 43.035", "Si -2.825 5.535 44.347", "Si 5.509 5.529 44.361", "Si 0.420 3.233 39.213", "Si 2.847 8.210 39.385", "Co 4.105 4.139 40.460", "Si 5.465 5.563 41.814", "Si 2.738 5.548 41.793", "Co -1.428 6.932 43.093", "Si -0.039 8.321 44.351", "Si 2.731 2.768 44.367", "Si 4.108 6.934 37.827", "Co -1.436 4.154 45.633", "Co 1.343 1.375 45.632", "Co 1.342 6.929 45.641", "Co 4.118 4.152 45.642", "Si -0.046 5.537 46.918", "Si -2.816 5.543 46.923", "Co 4.120 6.931 48.195", "Si -0.041 2.769 49.479", "Si 2.734 8.319 49.483", "Co 4.122 4.157 50.751", "Si 5.509 5.544 52.022", "Si 2.734 5.544 52.022", "Si 2.727 2.765 46.918", "Si -0.043 2.768 46.924", "Co 1.347 9.706 48.196", "Si -2.816 5.543 49.479", "Si 5.509 5.544 49.483", "Co 1.347 6.932 50.751", "Si 2.735 8.318 52.022", "Si -0.041 8.318 52.022", "Si 2.728 8.318 46.917", "Si -0.040 8.319 46.928", "Co 1.345 4.155 48.194", "Si 2.732 5.543 49.480", "Si -0.042 5.545 49.483", "Co 1.347 1.383 50.751", "Si 2.735 2.769 52.022", "Si -0.041 2.770 52.022", "Si 5.508 5.538 46.917", "Si 2.732 5.543 46.929", "Co -1.429 6.930 48.195", "Si -0.041 8.318 49.480", "Si 2.735 2.769 49.483", "Co -1.427 4.157 50.751", "Si -0.040 5.544 52.022", "Si -2.815 5.544 52.022"]}, "notes_on_the_results": {"warnings": ["On some of the other sites r²SCAN's Fermi level reaches a band edge, which limits their shifts."]}, "run_times": ["r²SCAN relaxation in our DFT code, 24 runs (166 to 167 atoms): 219 to 646 s each on 16 vCPUs (AMD EPYC).", "search of the dopant's sites with the learned potential PET-MAD (166 atoms): 527 s on 16 vCPUs (Intel Xeon).", "r²SCAN single point in our DFT code, 30 runs (2 to 166 atoms): 5 to 599 s each on 16 vCPUs (AMD EPYC).", "HSE06 single point in our DFT code, 12 runs (166 atoms): 201 to 521 s each on 32 vCPUs (AMD EPYC).", "r²SCAN relaxation in our DFT code, 5 runs (332 atoms): 211 to 489 s each on 32 vCPUs (AMD EPYC).", "r²SCAN single point in our DFT code, 4 runs (332 atoms): 198 to 612 s each on 32 vCPUs (AMD EPYC).", "r²SCAN band edges of a bulk crystal in our DFT code, 2 runs (4 atoms): 8 to 9 s each on 16 vCPUs (AMD EPYC).", "HSE06 band edges of a bulk crystal in our DFT code (4 atoms): 20 s on 16 vCPUs (AMD EPYC)."]}